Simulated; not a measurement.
{"step": "AlBr2* → AlBr* + Br*", "face": "W(110)", "about": "Part of a network of reactions for the thermal atomic layer deposition of W on itself. The slab was cut from the crystal at rev-vdW-DF2's lattice (a = 3.172 Å), and is 6.7 Å thick, with its lowest 50% of atoms held. In rev-vdW-DF2's tests of this slab with Cl, CO and an adatom, a finer k-mesh than the energies' moved an energy of adsorption by up to 0.04 eV (2.1%), a wider cell (where the site was the same) by 0.010 eV (0.5%), and more held layers by 0.02 eV (0.8%), where the percentages are of those energies' mean size.", "method": "Plane-wave PAW DFT in our DFT code. rev-vdW-DF2 made the structures and vibrations, from starts that learned potentials proposed, and r²SCAN+rVV10, optB88-vdW and RPBE are single points on those structures. optB88-vdW is close kin to rev-vdW-DF2, so their agreement shows little, and RPBE has no dispersion, so it binds large fragments too weakly. A star marks what is adsorbed. Each fragment is alone in its cell on a clean face, where a film that grows is crowded and rough. Energies are electronic, with no zero-point energy unless they say so. The slab is W64, with its lowest 32 atoms held, in a cell of 1.14 nm² by 25 Å, with a dipole correction. Its k-mesh is 3×3 for structures and 3×3 for energies, which are extrapolated from a Gaussian smearing of 0.2 eV. Each energy had a search for lower electronic states. rev-vdW-DF2's also tested for a magnet, and the other methods have spin only where it found one. Wavenumbers are with the slab held still, so by the reduced mass the stretch of a bond to one of its atoms is too low, by up to about half where that atom is much the lighter. Reactants and products are each at their lowest found, and apart, from runs that aren't among those timed here. Atoms count as bonded within 1.22 times the sum of their covalent radii plus 0.1 Å, and hollows of different stacking aren't told apart.", "search": "The learned potential PET-MAD began 18 scans and 40 guesses with the bonds half made, and refined the lowest, which it also tried at 24 other places. Another learned potential climbed from 32 copies of the lowest tops. A second search began from a low pose of AlBr2* that DFT had relaxed, and DFT also tried pulling that apart. DFT tried 5 of the lowest paths, and a lower one may exist. Moves between sites and conformers are taken to be faster than the step. One calculator jumped between all these structures, which is the likely cause of any warning on its trajectory's energy.", "known_errors": ["Against 15 barriers of small molecules on Ru, Rh, Ir and NiAl, derived from measurements (three are those of functionals that match molecular beams, one of them RPBE), the mean absolute error was 0.41 eV (46% of the mean size) in rev-vdW-DF2, 0.50 (55%) in r²SCAN+rVV10, 0.35 (39%) in optB88-vdW and 0.16 (18%) in RPBE. On average rev-vdW-DF2 put the 7 from the gas 0.56 eV (77%) too low, the 5 splittings on the surface 0.29 eV (31%) too low and the 3 recombinations 0.28 eV (22%) too high. In rev-vdW-DF2, 29 differences between them of over 0.2 eV (0.87 on average) were 58% off, and 86% had the right sign. So rev-vdW-DF2 missed our pass mark (0.2 eV and 25%, with differences under 50% off and 85% right in sign). RPBE met it. Trends between faces are barely tested. No measured case had a halogen, a precursor or a large ligand, or was on Mo or a silicide.", "In all 26 whole reactions that were checked against tabulated enthalpies (of metal halides, carbonyls and RuO₄), all four methods put the way from the gaseous precursor to the film too far uphill, by a mean 1.6 to 1.9 eV a molecule (47% to 57% of the mean size). Their spread doesn't show this error, and how it's shared among the steps is unknown.", "A random 162 steps were searched again on PET-MAD alone, about three times as hard and from another seed. In rev-vdW-DF2 its top was over 0.1 eV lower (about 14% of a typical barrier) in 24, and that much higher in 11. Only 10 of the lower ones were converged saddles that lead to the products, and those were at most 0.5 eV lower.", "As a test of the program alone, VASP made r²SCAN+rVV10 single points on the same structures for 1099 steps of smaller fragments without spin. Its barriers differed from our DFT code's by a mean 0.004 eV (0.6% of their mean size), and by at most 0.03."], "outcome": "The top is a saddle that was converged on DFT's forces, with a negative curvature along its mode. DFT relaxations from its two sides gave the structures before and after it. Those could stop at 0.05 eV/Å, so either may be a shelf and no true minimum. The Al–Br distance is already 3.11 Å in the minimum before this saddle, as such a bond is stretched in the reactant too.", "top_above_the_reactants_eV": {"rev-vdW-DF2": 0.01, "r²SCAN+rVV10": 0.03, "optB88-vdW": 0.0, "RPBE": 0.02, "range": "0.03 eV, of values near zero (0.03 eV without RPBE)"}, "reaction_energy_eV": {"rev-vdW-DF2": -0.37, "r²SCAN+rVV10": -0.42, "optB88-vdW": -0.38, "RPBE": -0.43, "range": "0.06 eV, 15% of their mean size (0.05 eV without RPBE)", "signs": "agree"}, "rates": {"about": "By transition-state theory, at kT/h over the highest in free energy of the top and the two sides, with no tunnelling, diffusion or count of equivalent paths. Where two fragments meet, a constant is per site, and is to be multiplied by both coverages. The adsorbate's atoms vibrate harmonically on a rigid slab, with imaginary modes and those under 50 cm⁻¹ raised to that, which understates the entropy of what is loosely bound.", "°C": [200, 300, 400], "forward": {"rev-vdW-DF2_zero_point_change_to_the_top_eV": 0.0, "rev-vdW-DF2_prefactor_over_the_top_at_300_°C_per_s": "2.1e+12", "log10_rate_constant_per_s": {"rev-vdW-DF2": [12.2, 12.3, 12.3], "r²SCAN+rVV10": [12.1, 12.1, 12.2], "optB88-vdW": [12.3, 12.3, 12.4], "RPBE": [12.2, 12.2, 12.2], "range": [0.2, 0.2, 0.2], "range_without_RPBE": [0.2, 0.2, 0.2]}}, "backward": {"rev-vdW-DF2_zero_point_change_to_the_top_eV": -0.01, "rev-vdW-DF2_prefactor_over_the_top_at_300_°C_per_s": "3.6e+12", "log10_rate_constant_per_s": {"rev-vdW-DF2": [8.5, 9.3, 9.8], "r²SCAN+rVV10": [7.9, 8.8, 9.3], "optB88-vdW": [8.6, 9.3, 9.8], "RPBE": [7.9, 8.8, 9.3], "range": [0.7, 0.5, 0.5], "range_without_RPBE": [0.7, 0.5, 0.5]}}}, "in_rev-vdW-DF2": {"apart": {"AlBr2*": "Al to 3 W; Br to 3 W", "AlBr*": "Al to 4 W", "Br*": "Br to 3 W"}, "along_the_path": {"before": {"eV_against_the_top_on_the_structures_mesh": -0.01, "parting_Al1–Br3_Å": 3.11, "bonded": "Al to 3 W; Br to 3 W"}, "top": {"eV_against_the_top_on_the_structures_mesh": 0.0, "parting_Al1–Br3_Å": 3.41, "bonded": "Al to 3 W; Br to 3 W"}, "after": {"eV_against_the_top_on_the_structures_mesh": -0.41, "parting_Al1–Br3_Å": 4.93, "bonded": "Al to 4 W; Br to 3 W"}}, "at_the_top": {"bonds_to_the_slab_Å": {"Al1–W(s)": [2.61, 2.63, 3.17], "Br3–W(s)": [2.68, 2.69, 2.75]}, "own_bonds_Å": {"Al1–Br2": 2.27}, "bader_charge_e": -0.02, "bader_charges_e": {"Al1": 1.23, "Br2": -0.76, "Br3": -0.49}, "work_function_eV": {"clean": 5.02, "with_it": 5.11}, "d_band_centre_of_the_bonded_atoms_when_clean_eV": 0.0, "largest_move_of_a_slab_atom_Å": 0.09, "wavenumbers_cm-1": "31i 28 51 79 96 121 130 155 472", "structure_Å": "Al1 0.00 0.00 2.18; Br2 0.10 -0.13 4.44; Br3 0.79 -3.32 2.14; W(s) -0.57 -2.29 0.06; W(s) -1.47 0.25 0.01; W(s) 1.38 0.30 -0.02; W(s) 0.42 -4.95 0.03; W(s) 2.27 -2.31 0.05"}}, "doubts": ["Some of these results are doubtful; see the notes after them."], "notes_on_the_results": {"doubts": ["AlBr2* is 0.36 eV higher in rev-vdW-DF2 in the lowest pose found with no bond past the usual limit."]}, "run_times": ["a search for a fragment's poses with the learned potential PET-MAD (67 atoms): 296 s on 16 vCPUs (AMD EPYC).", "a search for a step's saddles with the learned potential PET-MAD, 2 runs (67 atoms): 332 to 371 s each on 16 vCPUs (AMD EPYC).", "rev-vdW-DF2 search for a saddle and its ends in our DFT code, with the learned potential PET-MAD choosing the steps, 4 runs (67 atoms): 741 to 5,925 s each on 16 vCPUs (AMD EPYC, Intel Xeon).", "rev-vdW-DF2 relaxation of a slab in our DFT code (64 atoms): 78 s on 16 vCPUs (Intel Xeon).", "rev-vdW-DF2 single point on a slab in our DFT code, with a search for lower electronic states, 3 runs (64 to 67 atoms): 122 to 350 s each on 16 vCPUs (AMD EPYC, Intel Xeon).", "r²SCAN+rVV10 single point on a slab in our DFT code, with a search for lower electronic states, 2 runs (64 to 67 atoms): 151 to 226 s each on 16 vCPUs (AMD EPYC, Intel Xeon).", "optB88-vdW single point on a slab in our DFT code, with a search for lower electronic states, 2 runs (64 to 67 atoms): 45 to 84 s each on 16 vCPUs (AMD EPYC, Intel Xeon).", "RPBE single point on a slab in our DFT code, with a search for lower electronic states, 2 runs (64 to 67 atoms): 29 to 160 s each on 16 vCPUs (AMD EPYC, Intel Xeon).", "searches for saddles and their ends with a learned potential, and not DFT (67 atoms): 19 s on one shared H100.", "rev-vdW-DF2 force constants of an adsorbate by finite differences in our DFT code (67 atoms): 1,057 s on 16 vCPUs (AMD EPYC)."]}